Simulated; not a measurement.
{"material": "amorphous SiO₂/largely crystalline HfO₂ with an oxide layer of 50% P and 50% U", "family": "dipole layers between amorphous silica and largely crystalline hafnia", "design": {"dopant": "U", "codopant": "P", "share": 50}, "added_cations_1e14_per_cm2": {"P": 3.63, "U": 3.63}, "method": "Learned potentials made this structure. NEP89 quenched the two films, and PET-MAD relaxed them, and then, with every mass set to 25 u, melted the middle of the stack at 5000 K, held it at 3200 K for 4.5 ps, cooled it to 1400 K in 9 ps and then to 100 K, and relaxed it. r²SCAN at 500 eV (PAW, Γ point, dipole correction) then relaxed it for up to 12 steps, towards 0.12 eV/Å. Atoms tagged 0 stayed where the potentials put them, and those tagged 2 moved as one body. The undoped stacks' and crystalline oxides' values were calculated beforehand in the DFT code, with the same PAW files. A threshold shift is the vacuum step of a blank, which is the same stack with a layer of HfO₂, less this stack's. In trials with P alone, no chain of bonds joined the silica to the hafnia in 3 of 16 cells. The shift of such a cell is that of two separate faces with the oxide between them, and not of a bonded gate stack.", "check_against_measurements": "This method missed its check: for six elements, differences between mean shifts were 0.32 V off, where 0.25 was allowed and predicting no change gives 0.44. That supports a large change's direction, and not its size. The other quantities are unchecked. No measured shift was compared for P. No measured shift was compared for U.", "limits": "There is no silicon channel, gate metal or fixed charge, and the layer was put at the interface by hand. The potentials have no explicit long-range electrostatics. PET-MAD's energies favour large dipoles more than r²SCAN's do, so it probably exaggerates differences between layers. The slab's free faces can set its gap. The melt's height is fixed by an assumed volume for each oxide, which the added thickness mostly repeats.", "note": "This is one small glass. Its step scatters from glass to glass by 0.6 to 1.2 V, depending on the layer, so only the mean of many is a prediction. A state's shares are as the DFT code divides it among the atoms, and another division would give other shares.", "zero_of_the_shifts": "The blank only adds HfO₂ to HfO₂, which should shift nothing, yet its vacuum step lies 0.26 ± 0.05 V from that of the stack with no layer, for an unknown cause. So the zero of these shifts is unsure by about that much, and those from the blank were mostly more negative than the measured ones.", "threshold_shift_of_all_cells_V": {"mean": -0.467, "standard_error": 0.073, "cells": 119, "mean_from_the_stack_with_no_layer": -0.19}, "r2SCAN": {"vacuum_step_hafnia_less_silica_eV": 1.49, "slab_gap_eV": 0.959, "highest_filled_state_shares": {"O": 0.95, "Si": 0.0, "Hf": 0.04, "U": 0.0, "P": 0.0}, "lowest_empty_state_shares": {"O": 0.11, "Si": 0.0, "Hf": 0.0, "U": 0.89, "P": 0.0}, "threshold_shift_V": -2.441, "largest_force_left_eV_per_angstrom": 0.114, "dopants": {"P": {"effective_coordination_number": 3.96, "oxygen_bond_angstrom": 1.535, "share_of_its_oxygens_on_Si": 0.12, "share_of_its_oxygens_on_Hf": 0.75}, "U": {"effective_coordination_number": 4.19, "oxygen_bond_angstrom": 1.997, "share_of_its_oxygens_on_Si": 0.17, "share_of_its_oxygens_on_Hf": 0.56}}, "Si_O_Si_bridges": 43, "oxygens_on_one_Si": 9, "O_O_bonds": 0}, "structure_from_the_learned_potentials": {"cell_angstrom": [10.5, 10.5, 30.0], "elements": "O O O O Si O O Si O O O Si O O Si O O Si O O O O O O O O O O Si O Si O Si O O Si O Si O O O O Si O Si O O Si O O Si Si Si O O Si O O O O O Si Si O Si Si O Si Si Si O O O O O O O O O O Hf Hf Hf Hf Hf O Hf O O Hf Hf O O O O O O O O Hf O O O Hf Hf O Hf O O Hf Hf O Hf O O Hf O O O O O O Hf O O Hf Hf Hf O O Hf Hf Hf O Hf O O O O O O O O O O U O P O O U P O O O O O P O O O P O O U U O O O O O O O O", "tags": "010000101011000010001100101101100111011101101010101010001111111000110110212121212221211122121222221122121221111222212111122112112111222211111221111111111111111111111111111111", "positions_angstrom": [[1.927, 1.31, 7.413], [9.293, 1.67, 12.347], [3.949, 4.829, 5.641], [0.362, 1.265, 5.292], [1.901, 1.433, 5.78], [4.692, 8.739, 5.157], [4.465, 8.712, 14.346], [2.369, 4.428, 5.771], [1.403, 2.155, 12.319], [0.579, 6.617, 7.215], [2.392, 8.644, 10.413], [4.942, 8.457, 12.848], [9.398, 4.539, 6.992], [5.057, 4.369, 7.842], [8.849, 8.543, 5.837], [2.846, 0.21, 5.265], [0.789, 10.277, 11.77], [0.757, 1.27, 8.529], [10.086, 7.746, 5.116], [2.122, 8.178, 5.636], [6.91, 2.618, 13.329], [0.266, 7.043, 11.276], [7.41, 8.107, 5.204], [7.438, 3.297, 8.218], [5.822, 4.262, 10.318], [5.612, 6.641, 6.451], [4.662, 7.88, 9.29], [4.073, 2.474, 16.172], [5.364, 5.053, 6.411], [1.058, 4.491, 11.396], [4.735, 3.357, 11.213], [6.166, 9.104, 7.275], [8.04, 3.655, 6.741], [3.233, 3.332, 10.607], [0.006, 5.393, 9.284], [8.288, 7.235, 8.61], [9.86, 1.13, 7.724], [0.274, 1.017, 12.708], [5.317, 1.847, 11.132], [0.908, 2.451, 9.646], [2.357, 2.89, 5.218], [7.921, 0.464, 14.345], [9.285, 7.637, 11.543], [6.804, 4.389, 5.93], [1.674, 3.042, 11.004], [1.598, 4.3, 7.227], [5.045, 9.828, 11.958], [5.981, 8.136, 5.968], [5.358, 4.387, 18.395], [1.528, 5.65, 5.017], [4.692, 0.405, 10.817], [9.491, 1.085, 6.137], [6.39, 4.417, 8.837], [8.904, 10.156, 5.686], [3.611, 9.394, 7.463], [0.962, 7.053, 5.698], [10.473, 9.012, 17.522], [2.548, 6.201, 10.06], [8.676, 7.867, 9.979], [0.926, 10.342, 9.232], [7.331, 5.947, 8.6], [8.341, 1.886, 13.68], [3.492, 7.497, 10.408], [8.875, 8.168, 7.411], [4.966, 9.235, 8.354], [0.256, 5.11, 7.73], [4.101, 7.395, 11.902], [1.023, 5.83, 10.534], [3.306, 9.262, 5.864], [1.794, 10.097, 10.563], [5.292, 10.433, 9.363], [8.444, 2.309, 5.917], [2.631, 6.556, 24.921], [9.313, 0.797, 16.5], [2.626, 1.306, 24.924], [0.094, 0.408, 14.157], [6.128, 8.996, 24.98], [3.957, 0.53, 18.19], [4.376, 1.346, 22.97], [8.277, 7.391, 14.464], [9.629, 5.185, 23.45], [4.379, 2.599, 24.554], [0.88, 7.848, 24.552], [10.14, 2.756, 16.391], [7.877, 7.849, 24.551], [6.271, 1.564, 18.479], [0.919, 6.346, 20.915], [8.344, 6.42, 12.135], [7.878, 1.349, 22.969], [0.879, 2.598, 24.552], [7.22, 3.671, 19.15], [2.629, 8.996, 24.983], [9.562, 10.425, 21.263], [0.88, 4.07, 23.164], [0.875, 1.347, 22.968], [2.629, 3.747, 24.981], [9.627, 6.553, 24.922], [7.876, 6.598, 22.967], [8.478, 0.261, 18.995], [9.198, 9.338, 14.449], [6.127, 6.555, 24.922], [9.629, 3.744, 24.975], [4.108, 9.075, 19.866], [2.631, 10.435, 23.455], [4.624, 5.953, 17.424], [6.128, 1.306, 24.924], [6.128, 5.185, 23.451], [8.37, 2.835, 20.482], [9.716, 5.414, 21.359], [8.127, 6.753, 20.714], [4.586, 1.122, 20.087], [7.878, 9.321, 23.164], [6.129, 10.435, 23.454], [9.629, 8.993, 24.975], [6.129, 3.747, 24.978], [7.944, 1.024, 20.894], [4.376, 6.596, 22.965], [6.39, 7.078, 17.178], [0.949, 1.781, 18.019], [3.295, 2.638, 19.582], [2.615, 5.187, 21.288], [4.378, 4.069, 23.164], [4.378, 7.847, 24.552], [9.131, 2.883, 14.712], [8.211, 8.053, 18.73], [7.879, 2.599, 24.552], [9.935, 9.393, 19.384], [4.258, 4.336, 20.217], [4.379, 9.319, 23.165], [6.554, 7.972, 20.926], [1.384, 8.51, 16.362], [4.763, 7.327, 21.028], [9.63, 10.434, 23.452], [0.882, 9.321, 23.165], [2.629, 5.184, 23.452], [7.878, 4.071, 23.163], [6.106, 0.256, 21.222], [5.647, 2.861, 20.526], [1.409, 6.476, 16.477], [9.928, 7.789, 20.568], [5.625, 0.444, 15.814], [9.629, 1.302, 24.924], [0.878, 6.596, 22.967], [1.488, 2.718, 15.707], [4.668, 5.134, 15.576], [2.641, 2.096, 17.273], [1.098, 6.158, 18.924], [7.449, 6.733, 13.409], [8.446, 2.868, 17.698], [9.122, 8.913, 12.444], [5.626, 3.69, 14.545], [7.249, 8.305, 17.559], [6.633, 3.074, 15.97], [5.772, 5.438, 21.275], [0.172, 4.492, 17.344], [6.218, 9.41, 17.945], [1.543, 9.467, 19.422], [1.328, 5.447, 17.585], [7.969, 9.002, 16.389], [7.852, 5.477, 19.302], [2.847, 0.095, 21.22], [2.678, 9.288, 20.403], [6.807, 5.455, 13.828], [4.162, 6.348, 19.391], [4.477, 9.612, 16.424], [7.561, 0.976, 17.182], [6.433, 7.777, 12.844], [0.401, 8.396, 14.768], [3.085, 0.583, 10.652], [3.594, 7.934, 16.997], [2.541, 10.245, 16.138], [2.707, 4.724, 17.652], [4.628, 3.932, 12.719], [2.449, 7.99, 21.226]]}, "structure_after_r2SCAN": {"cell_angstrom": [10.5, 10.5, 30.0], "elements": "O O O O Si O O Si O O O Si O O Si O O Si O O O O O O O O O O Si O Si O Si O O Si O Si O O O O Si O Si O O Si O O Si Si Si O O Si O O O O O Si Si O Si Si O Si Si Si O O O O O O O O O O Hf Hf Hf Hf Hf O Hf O O Hf Hf O O O O O O O O Hf O O O Hf Hf O Hf O O Hf Hf O Hf O O Hf O O O O O O Hf O O Hf Hf Hf O O Hf Hf Hf O Hf O O O O O O O O O O U O P O O U P O O O O O P O O O P O O U U O O O O O O O O", "tags": "010000101011000010001100101101100111011101101010101010001111111000110110212121212221211122121222221122121221111222212111122112112111222211111221111111111111111111111111111111", "positions_angstrom": [[1.927, 1.31, 7.413], [9.47, 1.373, 12.229], [3.949, 4.829, 5.641], [0.362, 1.265, 5.292], [1.901, 1.433, 5.78], [4.692, 8.739, 5.157], [4.748, 8.42, 14.256], [2.369, 4.428, 5.771], [1.525, 1.979, 12.231], [0.579, 6.617, 7.215], [2.397, 8.518, 10.045], [5.083, 8.265, 12.717], [9.398, 4.539, 6.992], [5.057, 4.369, 7.842], [8.849, 8.543, 5.837], [2.846, 0.21, 5.265], [1.026, 10.02, 11.789], [0.757, 1.27, 8.529], [10.086, 7.746, 5.116], [2.122, 8.178, 5.636], [7.128, 2.418, 13.174], [0.441, 6.977, 11.236], [7.41, 8.107, 5.204], [7.438, 3.297, 8.218], [5.846, 4.198, 10.315], [5.612, 6.641, 6.451], [4.728, 7.822, 9.212], [4.429, 2.234, 16.011], [5.364, 5.053, 6.411], [1.171, 4.404, 11.406], [4.79, 3.256, 11.207], [6.166, 9.104, 7.275], [8.04, 3.655, 6.741], [3.306, 3.213, 10.555], [0.069, 5.302, 9.294], [8.294, 7.236, 8.62], [9.86, 1.13, 7.724], [0.457, 0.791, 12.649], [5.381, 1.752, 11.133], [0.94, 2.457, 9.616], [2.357, 2.89, 5.218], [8.091, 0.259, 14.264], [9.455, 7.552, 11.512], [6.804, 4.389, 5.93], [1.752, 2.953, 10.981], [1.598, 4.3, 7.227], [5.209, 9.698, 11.915], [5.981, 8.136, 5.968], [5.698, 4.053, 18.26], [1.528, 5.65, 5.017], [4.798, 0.299, 10.821], [9.491, 1.085, 6.137], [6.395, 4.414, 8.842], [8.904, 10.156, 5.686], [3.611, 9.394, 7.463], [0.962, 7.053, 5.698], [10.82, 8.685, 17.342], [2.636, 6.058, 9.961], [8.808, 7.81, 9.967], [0.907, 10.359, 9.252], [7.326, 5.95, 8.618], [8.536, 1.657, 13.563], [3.516, 7.406, 10.271], [8.875, 8.168, 7.411], [4.966, 9.235, 8.354], [0.256, 5.11, 7.73], [4.04, 7.38, 11.791], [1.127, 5.722, 10.512], [3.306, 9.262, 5.864], [1.885, 9.957, 10.467], [5.391, 10.401, 9.344], [8.444, 2.309, 5.917], [3.043, 6.15, 24.744], [9.619, 0.415, 16.312], [3.039, 0.9, 24.747], [0.312, 0.248, 14.126], [6.54, 8.59, 24.802], [4.276, 0.182, 18.016], [4.788, 0.94, 22.792], [8.205, 7.317, 14.317], [10.041, 4.778, 23.272], [4.791, 2.193, 24.376], [1.292, 7.442, 24.374], [10.495, 2.347, 16.163], [8.29, 7.442, 24.374], [6.598, 1.257, 18.356], [1.302, 5.963, 20.744], [8.574, 6.272, 12.05], [8.29, 0.942, 22.792], [1.291, 2.192, 24.375], [7.575, 3.335, 19.01], [3.041, 8.59, 24.806], [9.961, 10.053, 21.056], [1.292, 3.664, 22.986], [1.287, 0.941, 22.79], [3.041, 3.341, 24.804], [10.04, 6.146, 24.744], [8.288, 6.192, 22.79], [8.829, -0.098, 18.798], [9.394, 9.138, 14.457], [6.539, 6.149, 24.744], [10.041, 3.338, 24.798], [4.488, 8.7, 19.653], [3.043, 10.028, 23.277], [4.923, 5.628, 17.362], [6.54, 0.9, 24.747], [6.541, 4.779, 23.273], [8.756, 2.476, 20.28], [10.114, 5.032, 21.172], [8.509, 6.364, 20.57], [4.971, 0.748, 19.967], [8.29, 8.915, 22.986], [6.541, 10.029, 23.277], [10.041, 8.586, 24.798], [6.541, 3.34, 24.801], [8.345, 0.669, 20.733], [4.789, 6.19, 22.787], [6.642, 6.837, 17.09], [1.29, 1.406, 17.796], [3.685, 2.288, 19.385], [2.996, 4.792, 21.119], [4.79, 3.663, 22.987], [4.79, 7.441, 24.374], [9.382, 2.631, 14.56], [8.56, 7.706, 18.598], [8.291, 2.193, 24.375], [10.317, 9.028, 19.247], [4.636, 3.965, 20.119], [4.791, 8.913, 22.988], [6.947, 7.608, 20.777], [1.659, 8.146, 16.144], [5.16, 6.98, 20.901], [10.042, 10.028, 23.275], [1.295, 8.915, 22.988], [3.041, 4.778, 23.274], [8.29, 3.665, 22.985], [6.508, -0.115, 21.023], [6.018, 2.489, 20.411], [1.607, 6.119, 16.252], [10.311, 7.41, 20.399], [5.883, 0.068, 15.757], [10.041, 0.896, 24.747], [1.29, 6.189, 22.79], [1.862, 2.358, 15.518], [5.008, 4.908, 15.447], [3.0, 1.811, 17.13], [1.415, 5.773, 18.723], [7.548, 6.539, 13.224], [8.773, 2.499, 17.505], [9.268, 8.81, 12.419], [5.865, 3.448, 14.449], [7.553, 8.014, 17.5], [6.942, 2.816, 15.81], [6.194, 5.071, 21.079], [0.516, 4.075, 17.134], [6.557, 9.142, 17.904], [1.914, 9.085, 19.274], [1.619, 5.092, 17.372], [8.258, 8.734, 16.325], [8.233, 5.126, 19.117], [3.258, -0.283, 21.035], [3.072, 8.906, 20.227], [7.006, 5.209, 13.629], [4.487, 5.994, 19.286], [4.766, 9.23, 16.388], [7.864, 0.646, 17.045], [6.481, 7.427, 12.486], [0.582, 8.144, 14.581], [3.197, 0.403, 10.598], [3.818, 7.552, 16.874], [2.871, 9.87, 15.985], [3.034, 4.424, 17.404], [4.695, 3.783, 12.716], [2.859, 7.621, 21.067]]}, "run_times": ["melt and quench of 2 cells with the learned potential PET-MAD, 64 runs (174 atoms): 2,369 to 5,615 s each on 4 vCPUs (AMD EPYC, Intel Xeon).", "r²SCAN relaxation, 128 runs (174 atoms): 483 to 8,116 s each on 16 vCPUs (AMD EPYC, Intel Xeon).", "HSE06 single point, 4 runs (174 atoms): 619 to 844 s each on 16 vCPUs (AMD EPYC)."]}